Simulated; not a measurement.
{"material": "amorphous SiO₂/largely crystalline HfO₂ with an oxide layer of 75% U and 25% Te", "family": "dipole layers between amorphous silica and largely crystalline hafnia", "design": {"dopant": "Te", "codopant": "U", "share": 75}, "added_cations_1e14_per_cm2": {"Te": 1.81, "U": 5.44}, "method": "Learned potentials made this structure. NEP89 quenched the two films, and PET-MAD relaxed them, and then, with every mass set to 25 u, melted the middle of the stack at 5000 K, held it at 3200 K for 4.5 ps, cooled it to 1400 K in 9 ps and then to 100 K, and relaxed it. r²SCAN at 500 eV (PAW, Γ point, dipole correction) then relaxed it for up to 12 steps, towards 0.12 eV/Å. Atoms tagged 0 stayed where the potentials put them, and those tagged 2 moved as one body. The undoped stacks' and crystalline oxides' values were calculated beforehand in the DFT code, with the same PAW files. A threshold shift is the vacuum step of a blank, which is the same stack with a layer of HfO₂, less this stack's.", "check_against_measurements": "This method missed its check: for six elements, differences between mean shifts were 0.32 V off, where 0.25 was allowed and predicting no change gives 0.44. That supports a large change's direction, and not its size. The other quantities are unchecked. No measured shift was compared for Te. No measured shift was compared for U.", "limits": "There is no silicon channel, gate metal or fixed charge, and the layer was put at the interface by hand. The potentials have no explicit long-range electrostatics. PET-MAD's energies favour large dipoles more than r²SCAN's do, so it probably exaggerates differences between layers. The slab's free faces can set its gap. The melt's height is fixed by an assumed volume for each oxide, which the added thickness mostly repeats.", "note": "This is one small glass. Its step scatters from glass to glass by 0.6 to 1.2 V, depending on the layer, so only the mean of many is a prediction. A state's shares are as the DFT code divides it among the atoms, and another division would give other shares.", "zero_of_the_shifts": "The blank only adds HfO₂ to HfO₂, which should shift nothing, yet its vacuum step lies 0.26 ± 0.05 V from that of the stack with no layer, for an unknown cause. So the zero of these shifts is unsure by about that much, and those from the blank were mostly more negative than the measured ones.", "threshold_shift_of_all_cells_V": {"mean": -0.305, "standard_error": 0.071, "cells": 121, "mean_from_the_stack_with_no_layer": -0.029}, "r2SCAN": {"vacuum_step_hafnia_less_silica_eV": -2.174, "slab_gap_eV": 2.111, "highest_filled_state_shares": {"O": 0.85, "Si": 0.01, "Hf": 0.01, "Te": 0.0, "U": 0.12}, "lowest_empty_state_shares": {"O": 0.12, "Si": 0.0, "Hf": 0.01, "Te": 0.0, "U": 0.87}, "threshold_shift_V": 0.229, "largest_force_left_eV_per_angstrom": 0.099, "dopants": {"Te": {"effective_coordination_number": 3.35, "oxygen_bond_angstrom": 1.93, "share_of_its_oxygens_on_Si": 0.29, "share_of_its_oxygens_on_Hf": 0.71}, "U": {"effective_coordination_number": 4.78, "oxygen_bond_angstrom": 2.029, "share_of_its_oxygens_on_Si": 0.14, "share_of_its_oxygens_on_Hf": 0.57}}, "Si_O_Si_bridges": 43, "oxygens_on_one_Si": 10, "O_O_bonds": 0}, "structure_from_the_learned_potentials": {"cell_angstrom": [10.5, 10.5, 31.0], "elements": "O O O O O Si Si O Si Si Si Si O O O O O O Si O O O Si O Si Si O Si Si O O O O O O Si O O O O Si O O O O Si Si Si O O O Si Si Si O O O O O O O Si O O O Si O O Si Si O O Hf Hf O Hf Hf O Hf O O O O O Hf O O O O Hf O O Hf Hf Hf Hf Hf O Hf O O Hf Hf O O O O O O O O Hf O O Hf O Hf O O O O O Hf O O Hf O O O O O Hf O O O O Hf O Hf O O O Hf O O O Te O O O U O O O O Te O U O O O O O O U O U O U U O O O O", "tags": "111000101010110100111100010011000101110011101011010100111101110001110000212121122211121111122121111122212111222222222221211111122122211121121222111111111111111111111111111111", "positions_angstrom": [[7.608, 0.5, 10.157], [1.2, 7.849, 9.86], [6.646, 7.952, 16.004], [3.056, 2.138, 5.505], [9.836, 2.84, 7.797], [6.588, 8.017, 8.754], [2.724, 8.84, 14.692], [6.633, 6.939, 7.55], [2.72, 8.237, 9.516], [5.746, 5.693, 7.062], [4.33, 2.841, 11.416], [9.728, 3.36, 6.243], [9.888, 9.736, 10.455], [2.334, 4.716, 13.62], [7.892, 8.933, 8.6], [0.447, 1.611, 9.956], [4.562, 0.267, 6.672], [6.863, 2.815, 7.737], [6.758, 7.961, 11.848], [6.787, 10.179, 17.648], [9.253, 7.204, 18.772], [6.482, 7.551, 10.291], [1.737, 2.535, 6.338], [1.404, 1.349, 7.414], [3.181, 6.99, 6.918], [0.471, 6.427, 10.147], [0.522, 5.616, 8.746], [4.098, 9.515, 7.538], [0.025, 0.578, 11.163], [2.816, 10.371, 14.157], [2.936, 9.624, 8.69], [5.341, 8.984, 8.428], [10.031, 4.957, 6.368], [1.336, 0.391, 12.068], [1.696, 6.51, 6.516], [1.261, 5.128, 17.224], [3.521, 8.441, 10.882], [6.598, 2.643, 18.395], [3.284, 7.019, 8.552], [5.412, 4.876, 8.423], [2.403, 1.015, 13.103], [8.526, 10.374, 14.452], [2.98, 3.695, 11.167], [1.871, 3.975, 7.107], [5.685, 0.286, 14.673], [6.883, 3.196, 6.143], [2.584, 5.011, 12.038], [2.495, 3.529, 14.746], [3.531, 8.483, 6.416], [9.026, 8.686, 16.694], [0.426, 2.668, 5.382], [3.881, 7.62, 12.218], [5.512, 3.273, 8.538], [0.095, 1.511, 8.37], [9.503, 6.618, 10.774], [10.163, 7.571, 13.365], [2.808, 7.9, 13.382], [0.45, 4.466, 18.502], [6.562, 4.777, 6.013], [3.768, 1.478, 12.241], [7.569, 9.333, 12.085], [8.684, 10.062, 9.379], [9.449, 0.382, 8.272], [4.343, 6.039, 6.337], [8.344, 2.953, 5.535], [7.796, 0.423, 11.778], [5.242, 2.749, 10.07], [5.354, 8.087, 12.639], [0.892, 5.282, 7.208], [4.426, 1.811, 6.296], [4.299, 2.592, 7.719], [5.72, 2.302, 5.447], [7.48, 1.809, 25.188], [0.404, 8.141, 21.519], [2.228, 0.666, 25.607], [10.047, 7.545, 15.43], [3.98, 1.816, 25.187], [5.908, 9.556, 22.007], [8.965, 9.386, 18.674], [2.225, 5.919, 25.615], [0.477, 3.069, 23.608], [9.228, 8.359, 25.556], [5.196, 7.196, 21.184], [2.382, 6.233, 17.77], [6.291, 4.174, 19.863], [5.732, 0.666, 25.61], [1.883, 4.019, 16.171], [4.816, 8.141, 18.108], [4.356, 3.113, 19.649], [7.877, 0.64, 21.511], [9.194, 7.076, 21.543], [0.475, 5.595, 23.8], [3.975, 7.069, 25.185], [0.492, 2.766, 21.501], [9.228, 9.727, 24.078], [7.15, 7.733, 21.445], [4.026, 8.744, 21.452], [5.515, 4.186, 21.786], [9.357, 2.233, 18.454], [9.979, 4.516, 21.451], [9.225, 5.917, 25.618], [0.477, 1.812, 25.188], [5.729, 9.73, 24.082], [9.318, 1.848, 21.934], [5.727, 5.922, 25.614], [3.927, 10.427, 20.142], [6.092, 1.586, 20.874], [2.268, 4.202, 21.868], [7.48, 0.344, 23.79], [5.727, 3.108, 25.562], [9.228, 3.104, 25.57], [2.227, 9.733, 24.078], [2.224, 8.36, 25.551], [0.477, 8.321, 23.598], [7.478, 7.066, 25.187], [0.477, 0.348, 23.792], [9.227, 4.476, 24.095], [7.487, 3.067, 23.609], [5.724, 8.362, 25.557], [3.811, 6.046, 11.886], [3.978, 8.321, 23.598], [7.836, 5.326, 17.507], [2.851, 8.303, 17.537], [5.316, 5.442, 18.562], [0.492, 1.804, 19.594], [1.81, 0.154, 19.941], [3.851, 8.484, 15.787], [7.482, 8.316, 23.6], [3.976, 5.594, 23.802], [9.093, 9.597, 22.032], [3.981, 0.347, 23.794], [5.728, 4.482, 24.092], [2.229, 3.107, 25.562], [7.508, 3.685, 14.046], [9.255, 0.556, 17.361], [8.386, 3.661, 19.635], [0.476, 7.068, 25.184], [6.947, 2.049, 15.805], [3.827, 2.982, 21.537], [9.226, 0.661, 25.608], [7.479, 6.698, 12.544], [7.479, 5.593, 23.801], [2.225, 4.48, 24.091], [3.979, 3.069, 23.605], [8.394, 0.741, 19.62], [9.278, 1.054, 12.092], [9.238, 6.046, 12.739], [9.351, 3.187, 16.662], [2.017, 9.595, 21.849], [7.315, 5.892, 20.379], [5.676, 2.133, 14.078], [1.263, 5.617, 11.337], [6.004, 5.222, 15.761], [0.84, 6.568, 20.16], [5.201, 3.528, 12.596], [2.714, 6.188, 20.298], [0.235, 6.028, 16.392], [5.37, 1.162, 18.998], [4.422, 1.024, 17.479], [2.26, 1.679, 21.385], [4.028, 3.038, 15.018], [8.727, 6.053, 14.778], [6.72, 1.353, 12.484], [0.155, 9.375, 19.885], [9.386, 5.596, 19.811], [7.445, 8.817, 19.861], [7.844, 4.268, 15.839], [2.935, 8.019, 19.709], [5.904, 6.746, 17.202], [7.554, 10.37, 15.948], [2.429, 7.092, 21.951], [1.396, 8.491, 15.6], [2.089, 10.013, 18.096], [1.797, 2.251, 13.972]]}, "structure_after_r2SCAN": {"cell_angstrom": [10.5, 10.5, 31.0], "elements": "O O O O O Si Si O Si Si Si Si O O O O O O Si O O O Si O Si Si O Si Si O O O O O O Si O O O O Si O O O O Si Si Si O O O Si Si Si O O O O O O O Si O O O Si O O Si Si O O Hf Hf O Hf Hf O Hf O O O O O Hf O O O O Hf O O Hf Hf Hf Hf Hf O Hf O O Hf Hf O O O O O O O O Hf O O Hf O Hf O O O O O Hf O O Hf O O O O O Hf O O O O Hf O Hf O O O Hf O O O Te O O O U O O O O Te O U O O O O O O U O U O U U O O O O", "tags": "111000101010110100111100010011000101110011101011010100111101110001110000212121122211121111122121111122212111222222222221211111122122211121121222111111111111111111111111111111", "positions_angstrom": [[7.657, 0.484, 10.168], [1.24, 7.828, 9.911], [6.877, 8.106, 15.891], [3.056, 2.138, 5.505], [9.836, 2.84, 7.797], [6.588, 8.017, 8.754], [2.784, 8.848, 14.644], [6.633, 6.939, 7.55], [2.745, 8.239, 9.524], [5.746, 5.693, 7.062], [4.4, 2.799, 11.402], [9.728, 3.36, 6.243], [9.936, 9.718, 10.442], [2.489, 4.695, 13.576], [7.892, 8.933, 8.6], [0.462, 1.598, 9.958], [4.562, 0.267, 6.672], [6.863, 2.815, 7.737], [6.802, 7.924, 11.852], [7.199, 10.37, 17.714], [9.706, 7.431, 18.904], [6.516, 7.529, 10.293], [1.737, 2.535, 6.338], [1.404, 1.349, 7.414], [3.181, 6.99, 6.918], [0.518, 6.399, 10.158], [0.522, 5.616, 8.746], [4.098, 9.515, 7.538], [0.087, 0.55, 11.164], [2.988, 10.36, 14.1], [2.936, 9.624, 8.69], [5.341, 8.984, 8.428], [10.031, 4.957, 6.368], [1.398, 0.393, 12.078], [1.696, 6.51, 6.516], [1.522, 5.289, 17.142], [3.577, 8.459, 10.873], [6.836, 3.052, 18.196], [3.284, 7.019, 8.552], [5.412, 4.876, 8.423], [2.511, 1.004, 13.08], [8.825, 9.967, 14.455], [3.061, 3.665, 11.133], [1.871, 3.975, 7.107], [5.963, 0.325, 14.711], [6.883, 3.196, 6.143], [2.668, 4.986, 11.986], [2.664, 3.53, 14.712], [3.531, 8.483, 6.416], [9.224, 8.758, 16.801], [0.426, 2.668, 5.382], [3.928, 7.608, 12.191], [5.512, 3.273, 8.538], [0.095, 1.511, 8.37], [9.542, 6.569, 10.784], [10.242, 7.48, 13.312], [2.862, 7.862, 13.366], [0.715, 4.596, 18.416], [6.562, 4.777, 6.013], [3.849, 1.439, 12.194], [7.613, 9.298, 12.082], [8.716, 10.04, 9.376], [9.449, 0.382, 8.272], [4.343, 6.039, 6.337], [8.344, 2.953, 5.535], [7.868, 0.376, 11.772], [5.308, 2.72, 10.061], [5.402, 8.047, 12.644], [0.892, 5.282, 7.208], [4.426, 1.811, 6.296], [4.299, 2.592, 7.719], [5.72, 2.302, 5.447], [7.922, 2.075, 25.192], [0.79, 8.37, 21.546], [2.67, 0.932, 25.612], [10.138, 7.625, 15.364], [4.422, 2.082, 25.192], [6.359, 9.858, 22.009], [9.418, 9.649, 18.657], [2.666, 6.185, 25.62], [0.919, 3.335, 23.613], [9.67, 8.625, 25.561], [5.683, 7.453, 21.255], [2.634, 6.378, 17.711], [6.644, 4.421, 19.823], [6.174, 0.931, 25.615], [2.091, 4.118, 16.125], [5.123, 8.395, 17.984], [4.698, 3.273, 19.649], [8.244, 0.655, 21.37], [9.611, 7.219, 21.616], [0.917, 5.86, 23.805], [4.417, 7.335, 25.189], [0.807, 2.876, 21.556], [9.67, 9.993, 24.083], [7.624, 7.944, 21.522], [4.461, 8.975, 21.438], [5.915, 4.375, 21.74], [9.874, 2.426, 18.365], [10.314, 4.637, 21.487], [9.667, 6.183, 25.622], [0.919, 2.078, 25.192], [6.171, 9.996, 24.087], [9.698, 1.903, 21.918], [6.169, 6.187, 25.619], [4.343, 10.672, 20.114], [6.593, 1.807, 20.67], [2.718, 4.477, 21.862], [7.922, 0.61, 23.794], [6.169, 3.374, 25.567], [9.67, 3.37, 25.575], [2.669, 9.999, 24.083], [2.666, 8.626, 25.555], [0.918, 8.586, 23.602], [7.92, 7.332, 25.192], [0.918, 0.613, 23.797], [9.669, 4.742, 24.1], [7.929, 3.333, 23.613], [6.166, 8.628, 25.561], [3.864, 6.047, 11.798], [4.42, 8.587, 23.603], [8.024, 5.744, 17.474], [3.122, 8.422, 17.583], [5.595, 5.757, 18.668], [0.959, 2.018, 19.583], [2.238, 0.365, 19.936], [3.898, 8.459, 15.748], [7.924, 8.582, 23.605], [4.418, 5.86, 23.806], [9.607, 9.751, 22.057], [4.423, 0.613, 23.799], [6.169, 4.748, 24.097], [2.671, 3.373, 25.567], [7.498, 3.727, 14.042], [9.75, 0.727, 17.291], [8.763, 3.878, 19.501], [0.918, 7.334, 25.189], [7.324, 2.018, 15.782], [4.2, 3.172, 21.555], [9.668, 0.927, 25.613], [7.552, 6.685, 12.571], [7.921, 5.859, 23.806], [2.666, 4.746, 24.096], [4.421, 3.335, 23.61], [8.889, 1.034, 19.537], [9.345, 0.994, 12.121], [9.29, 5.984, 12.697], [9.57, 3.42, 16.576], [2.455, 9.798, 21.828], [7.718, 6.125, 20.365], [5.928, 2.207, 14.108], [1.306, 5.555, 11.327], [6.171, 5.247, 15.871], [1.258, 6.693, 20.265], [5.27, 3.488, 12.582], [3.119, 6.34, 20.41], [0.479, 6.194, 16.331], [5.751, 1.431, 18.874], [4.712, 1.267, 17.436], [2.634, 1.882, 21.474], [4.176, 2.998, 14.994], [8.871, 5.977, 14.81], [6.822, 1.342, 12.486], [0.587, 9.582, 19.896], [9.763, 5.757, 19.833], [7.985, 9.249, 20.081], [7.96, 4.33, 15.923], [3.377, 8.162, 19.734], [6.218, 6.939, 17.212], [7.842, 10.359, 15.917], [2.899, 7.313, 22.007], [1.39, 8.65, 15.462], [2.429, 10.165, 18.095], [1.933, 2.242, 13.981]]}, "run_times": ["melt and quench of 2 cells with the learned potential PET-MAD, 64 runs (174 atoms): 2,227 to 6,177 s each on 4 vCPUs (AMD EPYC, Intel Xeon).", "r²SCAN relaxation, 127 runs (174 atoms): 573 to 6,241 s each on 16 vCPUs (AMD EPYC, Intel Xeon).", "HSE06 single point, 4 runs (174 atoms): 844 to 1,177 s each on 16 vCPUs (AMD EPYC)."]}